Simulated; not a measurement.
{"formula": "Rb2SeBr2Cl4", "space_group": "I4/mmm", "property": "refractive index and optical absorption", "method": {"name": "r²SCAN+rVV10 by independent particles, moved to HSE06's gap, without excitons, local fields, phonons or spin–orbit coupling", "program": "dft", "known_error": "In our tests on 54 crystals with direct gaps over 1.2 eV, it missed the refractive index measured below the gap by 3% on average, while Abbe numbers were about a quarter too high, and absorption near the edge was often only half the measured."}, "notes": ["The onsets share the error of HSE06's gap. In our tests on 150 semiconductors to which it gave 1 to 4 eV, HSE06 missed the measured gap by 0.3 eV on average, and was up to about 1 eV too narrow in ionic ones.", "Coordinates of k are in the reciprocal axes of the conventional cell.", "The remaining notes are on the crystal's structure and ground state.", "The gap of a halide in r²SCAN+rVV10 is typically 25 to 35% too narrow, by our tests."], "structure": {"cell": {"a": 7.175, "c": 10.055}, "sites": [["Rb", "4d", 0, 0.5, 0.25], ["Se", "2a", 0, 0, 0], ["Br", "4e", 0, 0, 0.2558], ["Cl", "8h", 0.2381, 0.2381, 0]], "relaxed_in": "r²SCAN+rVV10", "starting_structure": "a calculated one from the Alexandria database"}, "values": {"refractive_index_at_long_wavelengths": 2.17, "electronic_permittivity": 4.73, "refractive_index_at_589_nm": 2.37, "refractive_index_at_589_nm_by_polarisation": {"across c": 2.25, "along c": 2.57}, "birefringence_at_long_wavelengths": 0.196, "birefringence_at_589_nm": 0.32, "abbe_number": 6.7, "onset_of_direct_absorption_at_1_per_μm_eV": 3.06, "onset_above_band_gap_eV": 0.48, "onset_of_direct_absorption_at_10_per_μm_eV": 3.13, "direct_absorption_at_589_nm_per_μm": 0, "efficiency_of_an_ideal_solar_cell_0.5_μm_thick_by_direct_absorption_percent": 3.2}, "ground_state": {"method": "r²SCAN+rVV10", "program": "dft", "energy_above_hull_meV_per_atom": 4, "magnetic_order": "none"}, "notes_on_the_results": {"notes": ["Every transition is moved up by 0.52 eV, which makes the least direct gap 3.06 eV, as in HSE06. The band gap in HSE06 is 2.58 eV, and without phonons nothing is absorbed between the two.", "The transition across r²SCAN+rVV10's least direct gap, at the zone-boundary point k = (0.5, 0, 0.5), is allowed: its Kane energy 2|p|²/m is 1.89 eV, as a mean over polarisations (1.1 across c and 3.5 along c).", "Up to 10 eV, the mean ε₂, smoothed by 0.1 eV, has peaks of 7.1 at 3.5 eV, 6.0 at 4.5 eV and 4.6 at 9.5 eV.", "Sunlight (AM1.5G) offers 5.2 mA/cm² above the band gap of 2.58 eV, of which a film 500 nm thick on a mirror, with no reflection at its front, absorbs 1.5 by direct transitions. With only the radiative loss of a perfect absorber with that gap, a film's efficiency would be 3.2%. With so indirect a gap a real film also absorbs with a phonon's help, as silicon does, and could be far more efficient."]}, "run_times": {"this_property": ["HSE06 single point with band energies (9 atoms, 75 k-points, bands at 5 k-points): 15 s on 16 vCPUs (AMD EPYC).", "r²SCAN+rVV10 single point with independent-particle optics (9 atoms, 75 k-points, 85 bands, k·p interpolation between the k-points): 23 s on 4 vCPUs (AMD EPYC).", "r²SCAN+rVV10 single point with independent-particle optics (9 atoms, 75 k-points, 1 k-point for the optics, 20 empty bands): 16 s on 4 vCPUs (AMD EPYC).", "Together these used 6.6 vCPU-minutes."]}}